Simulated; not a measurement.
{"material": "amorphous La₀.₇Sc₀.₃O₁.₀₉N₀.₂₇ on 4H-SiC", "family": "amorphous insulators on GaN and silicon carbide", "design": {"channel": "4H-SiC", "host": "La", "guest": "Sc", "share": 0.3, "nitrogen": 0.2}, "what": "one periodic stack of amorphous La₀.₇Sc₀.₃O₁.₀₉N₀.₂₇ and 4H-SiC(0001), with two interfaces", "formula": "La27Sc12C120H24N13O51Si120", "method": "Quenched from the melt with the learned potential PET-MAD, and partly relaxed in r²SCAN with the channel's inner planes held. The barriers use this stack's line-up, HSE06 edges for the channel, and dielectric-dependent PBE0 edges for the vibrating glass. The channel is two mirrored halves, whose backs are capped with hydrogen and face each other across a gap.", "check_against_measurements": {"summary": "Barriers for holes were compared with 18 photoemission values from three groups, mostly of simple oxides on GaN. A change of insulator within one group's values was 0.63 eV off, against 1.03 eV for predicting no change, but among the metal oxides alone it was hardly better than predicting no change. Barriers for electrons failed the same check (1.6 eV off, no better than no change), and oxynitrides, the interface's own dipole and the other properties are unchecked.", "properties": {"barrier for holes": {"bar": "missed, with an error in a change of 0.63 eV, where 0.5 was allowed and predicting no change gives 1.03", "least_change_taken_as_resolved": "0.65 eV"}}, "failed": {"barrier for electrons": "an error in a change of 1.63 eV, against a bar of 0.50 and 1.60 for predicting no change"}}, "known_limit": "Against 12 measured cases on GaN and SiC, ten of this method's conduction edges were within about 0.8 eV, as often high as low. MgO's was about 3 eV too low, and that of an oxide of Al and Ti 1.5 eV too high. So a change in the barrier for electrons between insulators was no better than predicting none.", "caveats": ["By our own rule, a cell is partly crystallised if its cations' strongest Bragg peak is over half a perfect crystal's. Glassy ones have 0.15 to 0.4 of it, and some lie between.", "The hybrid's gaps of these glasses can miss those of real films by about 2 eV either way. Silica's is 9.9 eV against a measured 8.9 (Afanas'ev and Stesmans, 2000), and MgO's barriers on GaN are 2.3 eV for holes and 0.1 for electrons, against a measured 1.2 and 2.8 (Supardan and colleagues, 2019)."], "quench_ps": 13.8, "partly_crystallised": false, "strongest_bragg_peak_of_the_cations": 0.416, "barriers_ev": {"electrons": -0.254, "holes": 0.922}, "r2scan_gap_at_one_k_point_ev": 1.328, "largest_force_left_ev_angstrom": 0.161, "structure_from_learned_potential": {"lattice_angstrom": [[9.228, 5.328, 0.0], [-9.228, 5.328, 0.0], [0.0, 0.0, 46.173]], "sites_fractional": [["Si", 0.0014, 0.4997, 0.5939], ["Si", 0.1637, 0.8272, 0.5932], ["Si", 0.0022, 0.0003, 0.594], ["Si", 0.1705, 0.3348, 0.5948], ["Si", 0.3338, 0.6657, 0.5921], ["Si", 0.3313, 0.1622, 0.594], ["Si", 0.499, 0.4992, 0.592], ["Si", 0.6663, 0.8347, 0.5929], ["Si", 0.4979, 0.9975, 0.5946], ["Si", 0.6672, 0.3336, 0.5983], ["Si", 0.8334, 0.6701, 0.5923], ["Si", 0.8379, 0.1689, 0.5941], ["C", 0.1663, 0.6639, 0.5793], ["C", 0.3318, 0.9965, 0.5803], ["C", 0.1672, 0.1663, 0.5804], ["C", 0.3336, 0.4994, 0.5789], ["C", 0.5003, 0.8339, 0.5796], ["C", 0.5009, 0.3308, 0.5812], ["C", 0.6662, 0.6678, 0.5792], ["C", 0.8351, 0.0004, 0.5803], ["C", 0.6675, 0.1675, 0.5819], ["C", 0.8326, 0.4995, 0.5815], ["C", 0.001, 0.8347, 0.5794], ["C", 0.0023, 0.3343, 0.5802], ["Si", 0.1663, 0.6659, 0.5387], ["Si", 0.3331, 0.9995, 0.5393], ["Si", 0.1667, 0.1666, 0.5394], ["Si", 0.3329, 0.4995, 0.5387], ["Si", 0.5001, 0.8338, 0.5389], ["Si", 0.5005, 0.3324, 0.5397], ["Si", 0.6664, 0.667, 0.5386], ["Si", 0.8338, 0.0003, 0.5392], ["Si", 0.6667, 0.1675, 0.5401], ["Si", 0.8326, 0.499, 0.5398], ["Si", 0.0004, 0.834, 0.5388], ["Si", 0.0004, 0.3336, 0.5393], ["C", 0.1667, 0.5, 0.5255], ["C", 0.3333, 0.8333, 0.5255], ["C", 0.1667, 1.0, 0.5255], ["C", 0.3333, 0.3333, 0.5255], ["C", 0.5, 0.6667, 0.5255], ["C", 0.5, 0.1667, 0.5255], ["C", 0.6667, 0.5, 0.5255], ["C", 0.8333, 0.8333, 0.5255], ["C", 0.6667, 1.0, 0.5255], ["C", 0.8333, 0.3333, 0.5255], ["C", 0.0, 0.6667, 0.5255], ["C", 0.0, 0.1667, 0.5255], ["Si", 0.1667, 0.5, 0.4845], ["Si", 0.3333, 0.8333, 0.4845], ["Si", 0.1667, 1.0, 0.4845], ["Si", 0.3333, 0.3333, 0.4845], ["Si", 0.5, 0.6667, 0.4845], ["Si", 0.5, 0.1667, 0.4845], ["Si", 0.6667, 0.5, 0.4845], ["Si", 0.8333, 0.8333, 0.4845], ["Si", 0.6667, 1.0, 0.4845], ["Si", 0.8333, 0.3333, 0.4845], ["Si", 0.0, 0.6667, 0.4845], ["Si", 0.0, 0.1667, 0.4845], ["C", 0.1667, 0.6667, 0.4708], ["C", 0.3333, 0.0, 0.4708], ["C", 0.1667, 0.1667, 0.4708], ["C", 0.3333, 0.5, 0.4708], ["C", 0.5, 0.8333, 0.4708], ["C", 0.5, 0.3333, 0.4708], ["C", 0.6667, 0.6667, 0.4708], ["C", 0.8333, 0.0, 0.4708], ["C", 0.6667, 0.1667, 0.4708], ["C", 0.8333, 0.5, 0.4708], ["C", 0.0, 0.8333, 0.4708], ["C", 0.0, 0.3333, 0.4708], ["Si", 0.1667, 0.6667, 0.4299], ["Si", 0.3333, 0.0, 0.4299], ["Si", 0.1667, 0.1667, 0.4299], ["Si", 0.3333, 0.5, 0.4299], ["Si", 0.5, 0.8333, 0.4299], ["Si", 0.5, 0.3333, 0.4299], ["Si", 0.6667, 0.6667, 0.4299], ["Si", 0.8333, 0.0, 0.4299], ["Si", 0.6667, 0.1667, 0.4299], ["Si", 0.8333, 0.5, 0.4299], ["Si", 0.0, 0.8333, 0.4299], ["Si", 0.0, 0.3333, 0.4299], ["C", 1.0, 0.5, 0.4164], ["C", 0.1667, 0.8333, 0.4164], ["C", 0.0, 0.0, 0.4164], ["C", 0.1667, 0.3333, 0.4164], ["C", 0.3333, 0.6667, 0.4164], ["C", 0.3333, 0.1667, 0.4164], ["C", 0.5, 0.5, 0.4164], ["C", 0.6667, 0.8333, 0.4164], ["C", 0.5, 1.0, 0.4164], ["C", 0.6667, 0.3333, 0.4164], ["C", 0.8333, 0.6667, 0.4164], ["C", 0.8333, 0.1667, 0.4164], ["Si", 1.0, 0.5, 0.3754], ["Si", 0.1667, 0.8333, 0.3754], ["Si", 0.0, 0.0, 0.3754], ["Si", 0.1667, 0.3333, 0.3754], ["Si", 0.3333, 0.6667, 0.3754], ["Si", 0.3333, 0.1667, 0.3754], ["Si", 0.5, 0.5, 0.3754], ["Si", 0.6667, 0.8333, 0.3754], ["Si", 0.5, 1.0, 0.3754], ["Si", 0.6667, 0.3333, 0.3754], ["Si", 0.8333, 0.6667, 0.3754], ["Si", 0.8333, 0.1667, 0.3754], ["C", 0.1667, 0.6667, 0.3617], ["C", 0.3333, 0.0, 0.3617], ["C", 0.1667, 0.1667, 0.3617], ["C", 0.3333, 0.5, 0.3617], ["C", 0.5, 0.8333, 0.3617], ["C", 0.5, 0.3333, 0.3617], ["C", 0.6667, 0.6667, 0.3617], ["C", 0.8333, 0.0, 0.3617], ["C", 0.6667, 0.1667, 0.3617], ["C", 0.8333, 0.5, 0.3617], ["C", 0.0, 0.8333, 0.3617], ["C", 0.0, 0.3333, 0.3617], ["H", 0.1667, 0.6667, 0.3386], ["H", 0.3333, 0.0, 0.3386], ["H", 0.1667, 0.1667, 0.3386], ["H", 0.3333, 0.5, 0.3386], ["H", 0.5, 0.8333, 0.3386], ["H", 0.5, 0.3333, 0.3386], ["H", 0.6667, 0.6667, 0.3386], ["H", 0.8333, 0.0, 0.3386], ["H", 0.6667, 0.1667, 0.3386], ["H", 0.8333, 0.5, 0.3386], ["H", 0.0, 0.8333, 0.3386], ["H", 0.0, 0.3333, 0.3386], ["Si", 0.0007, 0.5016, 0.9986], ["Si", 0.1639, 0.8373, 0.9978], ["Si", 0.9979, 0.0014, 0.0003], ["Si", 0.1666, 0.3361, 0.001], ["Si", 0.3316, 0.6744, 0.9996], ["Si", 0.3302, 0.1675, 0.0038], ["Si", 0.5013, 0.5013, 0.9992], ["Si", 0.6618, 0.835, 0.997], ["Si", 0.4951, 0.0008, 0.9999], ["Si", 0.6703, 0.3304, 0.9995], ["Si", 0.8341, 0.6645, 0.9981], ["Si", 0.8366, 0.1672, 0.0007], ["C", 0.1648, 0.6709, 0.0127], ["C", 0.3292, 0.9991, 0.0141], ["C", 0.1646, 0.1693, 0.0147], ["C", 0.3352, 0.505, 0.0128], ["C", 0.4977, 0.8356, 0.0135], ["C", 0.502, 0.3354, 0.0133], ["C", 0.6674, 0.6679, 0.0119], ["C", 0.8304, 0.998, 0.0137], ["C", 0.666, 0.1636, 0.0139], ["C", 0.8341, 0.5004, 0.0134], ["C", 0.998, 0.833, 0.0127], ["C", 0.0013, 0.3364, 0.014], ["Si", 0.1662, 0.6678, 0.0539], ["Si", 0.3323, 0.9994, 0.0548], ["Si", 0.1662, 0.167, 0.0552], ["Si", 0.3341, 0.5015, 0.0542], ["Si", 0.5, 0.8339, 0.0542], ["Si", 0.5005, 0.3338, 0.0545], ["Si", 0.6672, 0.6672, 0.0535], ["Si", 0.8321, 0.9989, 0.0542], ["Si", 0.6666, 0.1658, 0.0544], ["Si", 0.8336, 0.5003, 0.0541], ["Si", 0.9993, 0.8326, 0.0539], ["Si", 0.0001, 0.3341, 0.0546], ["C", 0.1667, 0.5, 0.068], ["C", 0.3333, 0.8333, 0.068], ["C", 0.1667, 1.0, 0.068], ["C", 0.3333, 0.3333, 0.068], ["C", 0.5, 0.6667, 0.068], ["C", 0.5, 0.1667, 0.068], ["C", 0.6667, 0.5, 0.068], ["C", 0.8333, 0.8333, 0.068], ["C", 0.6667, 1.0, 0.068], ["C", 0.8333, 0.3333, 0.068], ["C", 0.0, 0.6667, 0.068], ["C", 0.0, 0.1667, 0.068], ["Si", 0.1667, 0.5, 0.1091], ["Si", 0.3333, 0.8333, 0.1091], ["Si", 0.1667, 1.0, 0.1091], ["Si", 0.3333, 0.3333, 0.1091], ["Si", 0.5, 0.6667, 0.1091], ["Si", 0.5, 0.1667, 0.1091], ["Si", 0.6667, 0.5, 0.1091], ["Si", 0.8333, 0.8333, 0.1091], ["Si", 0.6667, 1.0, 0.1091], ["Si", 0.8333, 0.3333, 0.1091], ["Si", 0.0, 0.6667, 0.1091], ["Si", 0.0, 0.1667, 0.1091], ["C", 0.1667, 0.6667, 0.1227], ["C", 0.3333, 0.0, 0.1227], ["C", 0.1667, 0.1667, 0.1227], ["C", 0.3333, 0.5, 0.1227], ["C", 0.5, 0.8333, 0.1227], ["C", 0.5, 0.3333, 0.1227], ["C", 0.6667, 0.6667, 0.1227], ["C", 0.8333, 0.0, 0.1227], ["C", 0.6667, 0.1667, 0.1227], ["C", 0.8333, 0.5, 0.1227], ["C", 0.0, 0.8333, 0.1227], ["C", 0.0, 0.3333, 0.1227], ["Si", 0.1667, 0.6667, 0.1636], ["Si", 0.3333, 0.0, 0.1636], ["Si", 0.1667, 0.1667, 0.1636], ["Si", 0.3333, 0.5, 0.1636], ["Si", 0.5, 0.8333, 0.1636], ["Si", 0.5, 0.3333, 0.1636], ["Si", 0.6667, 0.6667, 0.1636], ["Si", 0.8333, 0.0, 0.1636], ["Si", 0.6667, 0.1667, 0.1636], ["Si", 0.8333, 0.5, 0.1636], ["Si", 0.0, 0.8333, 0.1636], ["Si", 0.0, 0.3333, 0.1636], ["C", 1.0, 0.5, 0.1771], ["C", 0.1667, 0.8333, 0.1771], ["C", 0.0, 0.0, 0.1771], ["C", 0.1667, 0.3333, 0.1771], ["C", 0.3333, 0.6667, 0.1771], ["C", 0.3333, 0.1667, 0.1771], ["C", 0.5, 0.5, 0.1771], ["C", 0.6667, 0.8333, 0.1771], ["C", 0.5, 1.0, 0.1771], ["C", 0.6667, 0.3333, 0.1771], ["C", 0.8333, 0.6667, 0.1771], ["C", 0.8333, 0.1667, 0.1771], ["Si", 1.0, 0.5, 0.2181], ["Si", 0.1667, 0.8333, 0.2181], ["Si", 0.0, 0.0, 0.2181], ["Si", 0.1667, 0.3333, 0.2181], ["Si", 0.3333, 0.6667, 0.2181], ["Si", 0.3333, 0.1667, 0.2181], ["Si", 0.5, 0.5, 0.2181], ["Si", 0.6667, 0.8333, 0.2181], ["Si", 0.5, 1.0, 0.2181], ["Si", 0.6667, 0.3333, 0.2181], ["Si", 0.8333, 0.6667, 0.2181], ["Si", 0.8333, 0.1667, 0.2181], ["C", 0.1667, 0.6667, 0.2318], ["C", 0.3333, 0.0, 0.2318], ["C", 0.1667, 0.1667, 0.2318], ["C", 0.3333, 0.5, 0.2318], ["C", 0.5, 0.8333, 0.2318], ["C", 0.5, 0.3333, 0.2318], ["C", 0.6667, 0.6667, 0.2318], ["C", 0.8333, 0.0, 0.2318], ["C", 0.6667, 0.1667, 0.2318], ["C", 0.8333, 0.5, 0.2318], ["C", 0.0, 0.8333, 0.2318], ["C", 0.0, 0.3333, 0.2318], ["H", 0.1667, 0.6667, 0.255], ["H", 0.3333, 0.0, 0.255], ["H", 0.1667, 0.1667, 0.255], ["H", 0.3333, 0.5, 0.255], ["H", 0.5, 0.8333, 0.255], ["H", 0.5, 0.3333, 0.255], ["H", 0.6667, 0.6667, 0.255], ["H", 0.8333, 0.0, 0.255], ["H", 0.6667, 0.1667, 0.255], ["H", 0.8333, 0.5, 0.255], ["H", 0.0, 0.8333, 0.255], ["H", 0.0, 0.3333, 0.255], ["O", 0.3129, 0.5087, 0.9034], ["Sc", 0.8265, 0.8389, 0.6556], ["La", 0.4461, 0.2339, 0.9398], ["O", 0.8352, 0.3008, 0.9122], ["La", 0.4616, 0.3289, 0.662], ["La", 0.6839, 0.2598, 0.8762], ["N", 0.6451, 0.8348, 0.9606], ["La", 0.3926, 0.7888, 0.7189], ["O", 0.1674, 0.853, 0.9621], ["O", 0.6063, 0.5219, 0.7735], ["O", 0.216, 0.9652, 0.827], ["La", 0.6618, 0.1204, 0.6615], ["O", 0.1604, 0.1442, 0.6904], ["O", 0.7385, 0.1677, 0.746], ["O", 0.6723, 0.4835, 0.8374], ["O", 0.8503, 0.1701, 0.6296], ["O", 0.218, 0.856, 0.7141], ["O", 0.3337, 0.2861, 0.8429], ["O", 0.803, 0.5119, 0.7153], ["N", 0.6698, 0.3381, 0.6367], ["La", 0.8463, 0.1315, 0.8278], ["O", 0.4917, 0.4914, 0.9629], ["O", 0.4244, 0.8963, 0.7674], ["Sc", 0.3296, 0.5163, 0.9457], ["O", 0.7046, 0.2456, 0.8176], ["N", 0.1739, 0.3397, 0.6317], ["O", 0.3368, 0.6624, 0.6276], ["Sc", 0.1105, 0.753, 0.8498], ["O", 0.4448, 0.5761, 0.8217], ["La", 0.2963, 0.8337, 0.9221], ["O", 0.433, 0.1824, 0.7765], ["O", 0.6389, 0.4292, 0.9079], ["La", 0.322, 0.6645, 0.7952], ["N", 0.6645, 0.0185, 0.8675], ["O", 0.8393, 0.6562, 0.9622], ["O", 0.0085, 0.5056, 0.6299], ["O", 0.211, 0.5746, 0.745], ["N", 0.8814, 0.0554, 0.779], ["La", 0.6477, 0.6197, 0.7246], ["Sc", 0.1732, 0.5028, 0.6526], ["Sc", 0.5012, 0.6617, 0.6515], ["O", 0.0028, 0.5021, 0.9636], ["N", 0.2987, 0.7467, 0.841], ["Sc", 0.062, 0.9304, 0.9318], ["O", 0.6594, 0.6423, 0.6745], ["O", 0.9111, 0.9359, 0.8357], ["O", 0.1759, 0.3422, 0.9654], ["O", 0.9317, 0.8144, 0.751], ["O", 0.4732, 0.9999, 0.9647], ["O", 0.9764, 0.5088, 0.8505], ["La", 0.8581, 0.5494, 0.6612], ["O", 0.3242, 0.1505, 0.6295], ["O", 0.8349, 0.6874, 0.6275], ["La", 0.0234, 0.2036, 0.9259], ["O", 0.487, 0.085, 0.9077], ["Sc", 0.52, 0.816, 0.852], ["La", 0.3223, 0.1102, 0.73], ["N", 0.6387, 0.7276, 0.87], ["La", 0.4489, 0.0319, 0.8122], ["La", 0.2002, 0.9541, 0.6645], ["O", 0.6626, 0.8331, 0.6289], ["La", 0.504, 0.4768, 0.8724], ["Sc", 0.0195, 0.1778, 0.6563], ["La", 0.1564, 0.4444, 0.8578], ["La", 0.0384, 0.9552, 0.7939], ["O", 0.6378, 0.8352, 0.7342], ["La", 0.0164, 0.6642, 0.7391], ["O", 0.3219, 0.6778, 0.9637], ["N", 0.6706, 0.3155, 0.9635], ["La", 0.1605, 0.0795, 0.8683], ["O", 0.46, 0.1211, 0.6885], ["O", 0.1716, 0.1965, 0.7537], ["O", 0.9495, 0.7062, 0.8134], ["O", 0.0003, 0.9983, 0.6304], ["O", 0.4935, 0.99, 0.63], ["N", 0.2104, 0.1366, 0.9176], ["O", 0.9545, 0.8185, 0.6858], ["La", 0.6696, 0.3342, 0.7538], ["O", 0.5935, 0.8841, 0.8096], ["Sc", 0.8139, 0.9398, 0.8748], ["La", 0.2402, 0.3921, 0.7139], ["Sc", 0.6677, 0.9732, 0.7666], ["La", 0.9924, 0.3012, 0.765], ["La", 0.3699, 0.3549, 0.7962], ["O", 0.8304, 0.0086, 0.6789], ["La", 0.7063, 0.6982, 0.8159], ["O", 0.8533, 0.17, 0.9658], ["O", 0.1371, 0.3946, 0.8052], ["O", 0.1491, 0.8078, 0.6281], ["Sc", 0.8282, 0.4524, 0.9393], ["O", 0.4572, 0.3699, 0.7171], ["O", 0.8982, 0.4648, 0.7741], ["La", 0.6673, 0.047, 0.9349], ["O", 0.4962, 0.5038, 0.6273], ["N", 0.3599, 0.601, 0.6861], ["N", 0.8841, 0.9384, 0.914], ["N", 0.011, 0.2023, 0.8689], ["La", 0.9351, 0.9936, 0.7211], ["O", 0.0145, 0.0173, 0.966], ["La", 0.6987, 0.7053, 0.9298], ["N", 0.1221, 0.8301, 0.8928], ["O", 0.0452, 0.3464, 0.6845], ["Sc", 0.8453, 0.4843, 0.8182]]}, "structure_after_r2scan": {"lattice_angstrom": [[9.228, 5.328, 0.0], [-9.228, 5.328, 0.0], [0.0, 0.0, 46.173]], "sites_fractional": [["Si", 0.0009, 0.4996, 0.5933], ["Si", 0.1635, 0.8271, 0.593], ["Si", 0.0013, 0.9995, 0.5938], ["Si", 0.1699, 0.3343, 0.5945], ["Si", 0.3336, 0.6655, 0.5916], ["Si", 0.3302, 0.1618, 0.5939], ["Si", 0.4982, 0.4997, 0.5919], ["Si", 0.6655, 0.834, 0.5926], ["Si", 0.4968, 0.9963, 0.5943], ["Si", 0.6669, 0.3334, 0.598], ["Si", 0.8331, 0.6696, 0.5922], ["Si", 0.8371, 0.1678, 0.5938], ["C", 0.1663, 0.6641, 0.5791], ["C", 0.3314, 0.9966, 0.5803], ["C", 0.1664, 0.1657, 0.5803], ["C", 0.3331, 0.499, 0.5787], ["C", 0.4999, 0.8336, 0.5795], ["C", 0.4999, 0.3309, 0.5814], ["C", 0.6658, 0.6671, 0.5792], ["C", 0.8344, 0.9997, 0.5802], ["C", 0.6668, 0.1667, 0.582], ["C", 0.8323, 0.4995, 0.5813], ["C", 0.0006, 0.8341, 0.5795], ["C", 0.0015, 0.3337, 0.5801], ["Si", 0.1664, 0.666, 0.5387], ["Si", 0.3329, 0.9993, 0.5393], ["Si", 0.1665, 0.1665, 0.5393], ["Si", 0.3327, 0.4993, 0.5386], ["Si", 0.5001, 0.8336, 0.5388], ["Si", 0.5004, 0.3325, 0.5397], ["Si", 0.6664, 0.6669, 0.5387], ["Si", 0.8337, 1.0, 0.5391], ["Si", 0.6666, 0.1672, 0.5401], ["Si", 0.8325, 0.499, 0.5396], ["Si", 0.0004, 0.8339, 0.5388], ["Si", 0.0005, 0.3335, 0.5393], ["C", 0.1667, 0.5, 0.5255], ["C", 0.3333, 0.8333, 0.5255], ["C", 0.1667, 1.0, 0.5255], ["C", 0.3333, 0.3333, 0.5255], ["C", 0.5, 0.6667, 0.5255], ["C", 0.5, 0.1667, 0.5255], ["C", 0.6667, 0.5, 0.5255], ["C", 0.8333, 0.8333, 0.5255], ["C", 0.6667, 1.0, 0.5255], ["C", 0.8333, 0.3333, 0.5255], ["C", 0.0, 0.6667, 0.5255], ["C", 0.0, 0.1667, 0.5255], ["Si", 0.1667, 0.5, 0.4845], ["Si", 0.3333, 0.8333, 0.4845], ["Si", 0.1667, 1.0, 0.4845], ["Si", 0.3333, 0.3333, 0.4845], ["Si", 0.5, 0.6667, 0.4845], ["Si", 0.5, 0.1667, 0.4845], ["Si", 0.6667, 0.5, 0.4845], ["Si", 0.8333, 0.8333, 0.4845], ["Si", 0.6667, 1.0, 0.4845], ["Si", 0.8333, 0.3333, 0.4845], ["Si", 0.0, 0.6667, 0.4845], ["Si", 0.0, 0.1667, 0.4845], ["C", 0.1667, 0.6667, 0.4708], ["C", 0.3333, 0.0, 0.4708], ["C", 0.1667, 0.1667, 0.4708], ["C", 0.3333, 0.5, 0.4708], ["C", 0.5, 0.8333, 0.4708], ["C", 0.5, 0.3333, 0.4708], ["C", 0.6667, 0.6667, 0.4708], ["C", 0.8333, 0.0, 0.4708], ["C", 0.6667, 0.1667, 0.4708], ["C", 0.8333, 0.5, 0.4708], ["C", 0.0, 0.8333, 0.4708], ["C", 0.0, 0.3333, 0.4708], ["Si", 0.1667, 0.6667, 0.4299], ["Si", 0.3333, 0.0, 0.4299], ["Si", 0.1667, 0.1667, 0.4299], ["Si", 0.3333, 0.5, 0.4299], ["Si", 0.5, 0.8333, 0.4299], ["Si", 0.5, 0.3333, 0.4299], ["Si", 0.6667, 0.6667, 0.4299], ["Si", 0.8333, 0.0, 0.4299], ["Si", 0.6667, 0.1667, 0.4299], ["Si", 0.8333, 0.5, 0.4299], ["Si", 0.0, 0.8333, 0.4299], ["Si", 0.0, 0.3333, 0.4299], ["C", 1.0, 0.5, 0.4164], ["C", 0.1667, 0.8333, 0.4164], ["C", 0.0, 0.0, 0.4164], ["C", 0.1667, 0.3333, 0.4164], ["C", 0.3333, 0.6667, 0.4164], ["C", 0.3333, 0.1667, 0.4164], ["C", 0.5, 0.5, 0.4164], ["C", 0.6667, 0.8333, 0.4164], ["C", 0.5, 1.0, 0.4164], ["C", 0.6667, 0.3333, 0.4164], ["C", 0.8333, 0.6667, 0.4164], ["C", 0.8333, 0.1667, 0.4164], ["Si", 1.0, 0.5, 0.3754], ["Si", 0.1667, 0.8333, 0.3754], ["Si", 0.0, 0.0, 0.3754], ["Si", 0.1667, 0.3333, 0.3754], ["Si", 0.3333, 0.6667, 0.3754], ["Si", 0.3333, 0.1667, 0.3754], ["Si", 0.5, 0.5, 0.3754], ["Si", 0.6667, 0.8333, 0.3754], ["Si", 0.5, 1.0, 0.3754], ["Si", 0.6667, 0.3333, 0.3754], ["Si", 0.8333, 0.6667, 0.3754], ["Si", 0.8333, 0.1667, 0.3754], ["C", 0.1667, 0.6667, 0.3617], ["C", 0.3333, 0.0, 0.3617], ["C", 0.1667, 0.1667, 0.3617], ["C", 0.3333, 0.5, 0.3617], ["C", 0.5, 0.8333, 0.3617], ["C", 0.5, 0.3333, 0.3617], ["C", 0.6667, 0.6667, 0.3617], ["C", 0.8333, 0.0, 0.3617], ["C", 0.6667, 0.1667, 0.3617], ["C", 0.8333, 0.5, 0.3617], ["C", 0.0, 0.8333, 0.3617], ["C", 0.0, 0.3333, 0.3617], ["H", 0.1667, 0.6667, 0.3386], ["H", 0.3333, 0.0, 0.3386], ["H", 0.1667, 0.1667, 0.3386], ["H", 0.3333, 0.5, 0.3386], ["H", 0.5, 0.8333, 0.3386], ["H", 0.5, 0.3333, 0.3386], ["H", 0.6667, 0.6667, 0.3386], ["H", 0.8333, 0.0, 0.3386], ["H", 0.6667, 0.1667, 0.3386], ["H", 0.8333, 0.5, 0.3386], ["H", 0.0, 0.8333, 0.3386], ["H", 0.0, 0.3333, 0.3386], ["Si", 0.0011, 0.5008, 0.9989], ["Si", 0.1632, 0.8346, 0.9982], ["Si", 0.9977, 0.9993, 0.0003], ["Si", 0.1668, 0.3362, 0.001], ["Si", 0.3311, 0.6742, 0.9996], ["Si", 0.3303, 0.1664, 0.0094], ["Si", 0.5009, 0.5013, 0.9994], ["Si", 0.6611, 0.8342, 0.9967], ["Si", 0.4982, 0.0015, 0.9996], ["Si", 0.6731, 0.3301, 0.9993], ["Si", 0.8352, 0.6645, 0.9981], ["Si", 0.8375, 0.1662, 0.0003], ["C", 0.1649, 0.67, 0.013], ["C", 0.3304, 0.9991, 0.0138], ["C", 0.1647, 0.1686, 0.0147], ["C", 0.3351, 0.5047, 0.0128], ["C", 0.4978, 0.8355, 0.0133], ["C", 0.5013, 0.3336, 0.0129], ["C", 0.6676, 0.6671, 0.0117], ["C", 0.8312, 0.9972, 0.0135], ["C", 0.6676, 0.1637, 0.0138], ["C", 0.8344, 0.5002, 0.0134], ["C", 0.9987, 0.8326, 0.0129], ["C", 0.0015, 0.3352, 0.0139], ["Si", 0.1657, 0.6672, 0.054], ["Si", 0.3325, 0.9984, 0.0554], ["Si", 0.1652, 0.1668, 0.0558], ["Si", 0.3339, 0.502, 0.0542], ["Si", 0.5004, 0.834, 0.054], ["Si", 0.5013, 0.3342, 0.0552], ["Si", 0.6672, 0.6675, 0.0534], ["Si", 0.8318, 0.9983, 0.054], ["Si", 0.6675, 0.1657, 0.0543], ["Si", 0.834, 0.5001, 0.054], ["Si", 0.9988, 0.8319, 0.0539], ["Si", 0.0, 0.3341, 0.0544], ["C", 0.1667, 0.5, 0.068], ["C", 0.3333, 0.8333, 0.068], ["C", 0.1667, 1.0, 0.068], ["C", 0.3333, 0.3333, 0.068], ["C", 0.5, 0.6667, 0.068], ["C", 0.5, 0.1667, 0.068], ["C", 0.6667, 0.5, 0.068], ["C", 0.8333, 0.8333, 0.068], ["C", 0.6667, 1.0, 0.068], ["C", 0.8333, 0.3333, 0.068], ["C", 0.0, 0.6667, 0.068], ["C", 0.0, 0.1667, 0.068], ["Si", 0.1667, 0.5, 0.1091], ["Si", 0.3333, 0.8333, 0.1091], ["Si", 0.1667, 1.0, 0.1091], ["Si", 0.3333, 0.3333, 0.1091], ["Si", 0.5, 0.6667, 0.1091], ["Si", 0.5, 0.1667, 0.1091], ["Si", 0.6667, 0.5, 0.1091], ["Si", 0.8333, 0.8333, 0.1091], ["Si", 0.6667, 1.0, 0.1091], ["Si", 0.8333, 0.3333, 0.1091], ["Si", 0.0, 0.6667, 0.1091], ["Si", 0.0, 0.1667, 0.1091], ["C", 0.1667, 0.6667, 0.1227], ["C", 0.3333, 0.0, 0.1227], ["C", 0.1667, 0.1667, 0.1227], ["C", 0.3333, 0.5, 0.1227], ["C", 0.5, 0.8333, 0.1227], ["C", 0.5, 0.3333, 0.1227], ["C", 0.6667, 0.6667, 0.1227], ["C", 0.8333, 0.0, 0.1227], ["C", 0.6667, 0.1667, 0.1227], ["C", 0.8333, 0.5, 0.1227], ["C", 0.0, 0.8333, 0.1227], ["C", 0.0, 0.3333, 0.1227], ["Si", 0.1667, 0.6667, 0.1636], ["Si", 0.3333, 0.0, 0.1636], ["Si", 0.1667, 0.1667, 0.1636], ["Si", 0.3333, 0.5, 0.1636], ["Si", 0.5, 0.8333, 0.1636], ["Si", 0.5, 0.3333, 0.1636], ["Si", 0.6667, 0.6667, 0.1636], ["Si", 0.8333, 0.0, 0.1636], ["Si", 0.6667, 0.1667, 0.1636], ["Si", 0.8333, 0.5, 0.1636], ["Si", 0.0, 0.8333, 0.1636], ["Si", 0.0, 0.3333, 0.1636], ["C", 1.0, 0.5, 0.1771], ["C", 0.1667, 0.8333, 0.1771], ["C", 0.0, 0.0, 0.1771], ["C", 0.1667, 0.3333, 0.1771], ["C", 0.3333, 0.6667, 0.1771], ["C", 0.3333, 0.1667, 0.1771], ["C", 0.5, 0.5, 0.1771], ["C", 0.6667, 0.8333, 0.1771], ["C", 0.5, 1.0, 0.1771], ["C", 0.6667, 0.3333, 0.1771], ["C", 0.8333, 0.6667, 0.1771], ["C", 0.8333, 0.1667, 0.1771], ["Si", 1.0, 0.5, 0.2181], ["Si", 0.1667, 0.8333, 0.2181], ["Si", 0.0, 0.0, 0.2181], ["Si", 0.1667, 0.3333, 0.2181], ["Si", 0.3333, 0.6667, 0.2181], ["Si", 0.3333, 0.1667, 0.2181], ["Si", 0.5, 0.5, 0.2181], ["Si", 0.6667, 0.8333, 0.2181], ["Si", 0.5, 1.0, 0.2181], ["Si", 0.6667, 0.3333, 0.2181], ["Si", 0.8333, 0.6667, 0.2181], ["Si", 0.8333, 0.1667, 0.2181], ["C", 0.1667, 0.6667, 0.2318], ["C", 0.3333, 0.0, 0.2318], ["C", 0.1667, 0.1667, 0.2318], ["C", 0.3333, 0.5, 0.2318], ["C", 0.5, 0.8333, 0.2318], ["C", 0.5, 0.3333, 0.2318], ["C", 0.6667, 0.6667, 0.2318], ["C", 0.8333, 0.0, 0.2318], ["C", 0.6667, 0.1667, 0.2318], ["C", 0.8333, 0.5, 0.2318], ["C", 0.0, 0.8333, 0.2318], ["C", 0.0, 0.3333, 0.2318], ["H", 0.1667, 0.6667, 0.255], ["H", 0.3333, 0.0, 0.255], ["H", 0.1667, 0.1667, 0.255], ["H", 0.3333, 0.5, 0.255], ["H", 0.5, 0.8333, 0.255], ["H", 0.5, 0.3333, 0.255], ["H", 0.6667, 0.6667, 0.255], ["H", 0.8333, 0.0, 0.255], ["H", 0.6667, 0.1667, 0.255], ["H", 0.8333, 0.5, 0.255], ["H", 0.0, 0.8333, 0.255], ["H", 0.0, 0.3333, 0.255], ["O", 0.3155, 0.5001, 0.9043], ["Sc", 0.8251, 0.8369, 0.6551], ["La", 0.4511, 0.2305, 0.9395], ["O", 0.8452, 0.305, 0.9117], ["La", 0.4625, 0.331, 0.6612], ["La", 0.6924, 0.2653, 0.876], ["N", 0.6421, 0.832, 0.9602], ["La", 0.397, 0.7911, 0.7204], ["O", 0.1703, 0.8512, 0.9626], ["O", 0.6084, 0.5062, 0.7742], ["O", 0.2124, 0.9431, 0.827], ["La", 0.6599, 0.1177, 0.6609], ["O", 0.1545, 0.1429, 0.6897], ["O", 0.7398, 0.1497, 0.747], ["O", 0.6832, 0.4759, 0.8394], ["O", 0.8495, 0.1685, 0.6294], ["O", 0.2185, 0.8536, 0.7155], ["O", 0.3622, 0.257, 0.8418], ["O", 0.8039, 0.502, 0.7153], ["N", 0.6698, 0.3382, 0.6365], ["La", 0.8473, 0.1209, 0.8303], ["O", 0.4907, 0.4876, 0.9633], ["O", 0.4341, 0.8883, 0.7705], ["Sc", 0.3306, 0.5152, 0.9465], ["O", 0.7069, 0.234, 0.8162], ["N", 0.1733, 0.3389, 0.6316], ["O", 0.3367, 0.6608, 0.6271], ["Sc", 0.1106, 0.7399, 0.8496], ["O", 0.4475, 0.5575, 0.8245], ["La", 0.3017, 0.8362, 0.9216], ["O", 0.4275, 0.1684, 0.7754], ["O", 0.6411, 0.4226, 0.9081], ["La", 0.3295, 0.6556, 0.797], ["N", 0.6693, 0.0086, 0.8695], ["O", 0.8444, 0.6591, 0.9621], ["O", 0.0077, 0.505, 0.6293], ["O", 0.2215, 0.5762, 0.7463], ["N", 0.8832, 0.0429, 0.7817], ["La", 0.6497, 0.6113, 0.7251], ["Sc", 0.172, 0.5039, 0.6517], ["Sc", 0.5002, 0.6648, 0.6516], ["O", 0.0035, 0.5013, 0.9639], ["N", 0.2995, 0.7326, 0.8426], ["Sc", 0.059, 0.9173, 0.9328], ["O", 0.6557, 0.6425, 0.675], ["O", 0.9162, 0.9229, 0.8371], ["O", 0.1784, 0.3389, 0.9655], ["O", 0.9352, 0.8097, 0.7509], ["O", 0.4773, 0.0046, 0.9645], ["O", 0.9751, 0.4915, 0.8493], ["La", 0.8585, 0.5456, 0.6608], ["O", 0.3221, 0.1498, 0.6295], ["O", 0.8338, 0.6855, 0.6276], ["La", 0.0287, 0.1942, 0.9263], ["O", 0.4939, 0.0899, 0.9066], ["Sc", 0.5229, 0.8065, 0.8539], ["La", 0.3167, 0.1131, 0.7288], ["N", 0.6425, 0.7172, 0.8709], ["La", 0.4483, 0.0285, 0.8132], ["La", 0.1984, 0.954, 0.6638], ["O", 0.6615, 0.8318, 0.6287], ["La", 0.5026, 0.4649, 0.8721], ["Sc", 0.0181, 0.178, 0.656], ["La", 0.1575, 0.4387, 0.8596], ["La", 0.0396, 0.9461, 0.7939], ["O", 0.6381, 0.8218, 0.737], ["La", 0.0166, 0.6553, 0.74], ["O", 0.3198, 0.6752, 0.9638], ["N", 0.672, 0.3186, 0.9633], ["La", 0.1684, 0.0682, 0.8688], ["O", 0.462, 0.1238, 0.6889], ["O", 0.1661, 0.1948, 0.7528], ["O", 0.9509, 0.693, 0.8118], ["O", 0.9992, 0.9975, 0.6303], ["O", 0.491, 0.9879, 0.6299], ["N", 0.2124, 0.1222, 0.9179], ["O", 0.9533, 0.8188, 0.6854], ["La", 0.6711, 0.3167, 0.7531], ["O", 0.599, 0.8673, 0.812], ["Sc", 0.8184, 0.9257, 0.8758], ["La", 0.2351, 0.3966, 0.7132], ["Sc", 0.6686, 0.9593, 0.7691], ["La", 0.995, 0.2856, 0.7674], ["La", 0.374, 0.3448, 0.7967], ["O", 0.8257, 0.0053, 0.6789], ["La", 0.712, 0.6882, 0.8174], ["O", 0.853, 0.1679, 0.9654], ["O", 0.1488, 0.3854, 0.8061], ["O", 0.1491, 0.8077, 0.6281], ["Sc", 0.8327, 0.4513, 0.9391], ["O", 0.4504, 0.3705, 0.7163], ["O", 0.899, 0.4508, 0.7734], ["La", 0.6708, 0.0439, 0.9338], ["O", 0.4948, 0.5064, 0.6274], ["N", 0.3544, 0.6065, 0.6859], ["N", 0.8843, 0.9279, 0.9152], ["N", 0.0239, 0.1951, 0.8693], ["La", 0.9306, 0.9862, 0.7204], ["O", 0.0205, 0.0177, 0.9662], ["La", 0.6951, 0.6972, 0.9305], ["N", 0.1238, 0.8165, 0.8929], ["O", 0.0419, 0.3497, 0.683], ["Sc", 0.8462, 0.4725, 0.817]]}, "definitions": "The barrier for holes is the channel's valence edge less the insulator's, and that for electrons is the insulator's conduction edge less the channel's. By our own rule, the glass's valence edge passes over one filled level for every 20 anions, which in oxides usually puts it 0.2 to 0.7 eV under the highest, and with nitrogen can put it further. Its conduction edge passes over up to as many empty levels that are spread over fewer than ten atoms.", "run_times": ["r²SCAN and HSE06 on the channel's crystal (8 atoms): 8 s on 16 vCPUs (Intel Xeon).", "melt, quench and vibrations of the glass with PET-MAD, 6 runs (95 atoms): 594 to 1,835 s each on 4 vCPUs (AMD EPYC, Intel Xeon).", "r²SCAN relaxation of the glass in the DFT code, 6 runs (95 atoms): 384 to 1,148 s each on 16 vCPUs (Intel Xeon).", "levels of the glass in the DFT code, once with HSE06 and twice with dielectric-dependent PBE0, 6 runs (95 atoms): 436 to 797 s each on 16 vCPUs (Intel Xeon).", "melt and quench of the insulator on the channel with PET-MAD, 10 runs (271 atoms): 497 to 1,590 s each on 16 vCPUs (AMD EPYC, Intel Xeon).", "r²SCAN relaxation of the stack in the DFT code, 10 runs (367 atoms): 360 to 826 s each on 16 vCPUs (Intel Xeon)."]}